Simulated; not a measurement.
{"formula": "KYCdBr6", "space_group": "P-31c", "property": "electric field gradients and quadrupole couplings", "method": {"name": "r²SCAN+rVV10", "program": "dft", "known_error": "In our tests on 74 crystals, 83 quadrupole couplings of various elements lay typically 10% from the measured ones, and within 25% four times in five, though small ones can be far off."}, "notes": ["The gradients are for atoms at rest. Vzz is the tensor's principal value of largest size. A coupling is the size of eQVzz/h, for the isotope's tabulated quadrupole moment Q (Stone, IAEA, INDC(NDS)-0833, 2021).", "The remaining notes are on the crystal's structure and ground state.", "The gap of a halide in r²SCAN+rVV10 is typically 25 to 35% too narrow, by our tests."], "values": {"sites": {"K": {"Vzz_1e21_V_per_m2": -0.183, "asymmetry": 0.0, "isotope": "39K", "quadrupole_coupling_size_MHz": 0.266, "highest_NQR_line_MHz": 0.133}, "Y": {"Vzz_1e21_V_per_m2": -0.045, "asymmetry": 0.0}, "Cd": {"Vzz_1e21_V_per_m2": -0.37, "asymmetry": 0.0}, "Br": {"Vzz_1e21_V_per_m2": -12.3, "asymmetry": 0.58, "Vzz_axis": "at 89° to its shortest bond (to Cd)", "isotope": "79Br", "quadrupole_coupling_size_MHz": 92.1, "highest_NQR_line_MHz": 48.6}}}, "structure": {"cell": {"a": 7.175, "c": 13.821}, "sites": [["K", "2b", 0, 0, 0], ["Y", "2c", "1/3", "2/3", 0.25], ["Cd", "2d", "2/3", "1/3", 0.25], ["Br", "12i", -0.0021, 0.3681, 0.1333]], "relaxed_in": "r²SCAN+rVV10", "starting_structure": "a calculated one from the Alexandria database"}, "ground_state": {"method": "r²SCAN+rVV10", "program": "dft", "energy_above_hull_meV_per_atom": 26, "magnetic_order": "none"}, "notes_on_the_results": {"notes": ["By Löwdin's projections, Br's p orbital along the axis of Vzz holds 1.91 electrons, and the two across it 1.82 each on average. These counts move charge from anions to cations, so they compare only between sites with like neighbours, and to about 0.03 electron. In our tests an imbalance of under 0.2 electron followed the gradient poorly."]}, "run_times": {"this_property": ["r²SCAN+rVV10 single point with electric field gradients (18 atoms, 75 k-points): 18 s on 16 vCPUs (Intel Xeon).", "r²SCAN+rVV10 single point (18 atoms, 75 k-points): 12 s on 16 vCPUs (Intel Xeon).", "Together these used 8.0 vCPU-minutes."]}}